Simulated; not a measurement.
{"property": "binding of a point defect to a dislocation", "host": "InP", "host_structure": "zinc-blende", "dislocation": "30° Shockley partial", "burgers_vector": "1/6⟨112⟩, 2.41 Å long", "line": "⟨110⟩", "glide_plane": "{111}", "core": "In core", "form": "glide set, with its core atoms paired along the line", "defect": "Ni in place of In", "series": ["Substitutes for In, and its vacancy, at the 30° Shockley partial (In core) in InP, by defect", "Ni in place of In at the dislocations of InP, by dislocation"], "definition": "The defect's energy in the perfect crystal less that at its best place found at the core, each over the same cell without it, so that a positive value means attraction. The defect is defined by the atoms added and removed, and may take any shape. The main value has the Fermi level 65% of the way up each method's own gap, which is about as near to the middle as the clean cores stay neutral in HSE06, and on each side the charge that HSE06 makes stable there, among those found. The cores' own bands keep their filling.", "cell": "A periodic cell of 576 atoms, 16.7 Å long along the line, has two straight dislocations of opposite sign, joined by a ribbon of intrinsic stacking fault. Each lies 20 Å from the nearest other, and the cell was strained to cancel its mean stress, except along the line. The two cores are chemically unlike, and can carry opposite charges, which shifts each one's electrostatic potential. One dislocation takes the defect.", "method": "Plane-wave PAW DFT in our DFT code, at 0 K, with no vibrations or spin–orbit coupling. Every run has a cutoff of 330 eV (the middle of its fade, and below the program's default for many elements) and Gaussian smearing of 0.01 eV. r²SCAN relaxed the structures, at its own lattice. The values in HSE06 and a dielectric-dependent r²SCAN hybrid (10.3% exact exchange, which is 1/ε∞ in r²SCAN) are single points on those. Each supercell's energy follows our DFT code's search for lower electronic states, magnetic ones included. The reference is a perfect supercell of 576 atoms with the same length along the line. Forces are under 0.02 eV/Å, at the k-point (¼, ¼, ¼). Charged cells have Kumagai and Oba's correction, with r²SCAN's static permittivity (a mean of 12.7), and the two cells are aligned by the potential at the atoms farthest from the cores. A charge counts only where our own test finds its carriers bound to the defect, and not spread through the cell or along a core. A carrier that only a hybrid's own relaxation would trap is missed.", "search": "At the core the learned potential PET-OMat made 62 relaxations, from unlike sites and from random leaps. At each charge of the main search another learned potential relaxed 42 starts. DFT relaxed 19 structures: the lowest of those and some sites picked for their strain or bonding, and at other charges its own lowest and some with a bond opened, and some for their likeness to the crystal's best. The perfect crystal was searched likewise, with 4 in DFT. At the charge −1 HSE06 prefers a state at the core whose place or spin is like the crystal's, and which lies 0.19 eV above r²SCAN's best in r²SCAN, so every method takes that one.", "known_errors": "This kind of calculation missed its small check against measurements. In Si, r²SCAN binds neutral O 44% and neutral B 90% more strongly than measured, and neutral Au 53% more weakly, though measurements average over sites. A weaker check of sites, mostly against images of nitride alloys, passed with 9 of 10: in eight cases in GaN, AlN and diamond (four from one experiment) r²SCAN puts the solute on the observed side of the core, as its size alone would, and in GaN it picks the dislocation that gathers more Al, but not the one that gathers more Mg. Binding energies in other hosts, and the charge levels, are unchecked. In 15 repeats, a cell with 1.8 times the atoms changed r²SCAN's binding by 0.025 eV (3%) on average, and by up to 0.08 eV (20%) for a charged dopant in GaAs. In 5, a longer line changed it by 0.016 eV (1%) on average. In 29 random cases, two searches from different seeds, one twice as wide and neither with exchanges of atoms, gave main values within 0.05 eV in 25. For a vacancy and an interstitial in SiC they differed by 0.6 and 0.7 eV (19 and 66%). In 6 cases the energy at some charge differed by over 0.1 eV, so the other charges and the levels are less sure. On 67 bindings in 14 semiconductors, r²SCAN in VASP differed by 0.024 eV (2%) on average, and at most by 0.18 eV (43%), for Cu in InP. That leaves out five in which VASP ended in another spin state, and those in which it gave no value. In 58 tests of r²SCAN, PBEsol and RPBE on small cells, these settings gave forces within 0.5% of those at 600 eV with the default cores.", "charge": {"at_the_core": 0, "in_the_perfect_crystal": -1}, "binding_energy_eV": {"r²SCAN": 0.76, "HSE06": 0.71, "dielectric-dependent r²SCAN hybrid": 0.59}, "agreement": "All find attraction. They span 0.17 eV, or 25% of their mean size.", "by_charge": {"+3": {"r²SCAN at the core": "3 P at 2.23–2.24 Å, 2.0 μB, but not stable while the clean core is neutral, so the core itself may hold these carriers", "r²SCAN in the perfect crystal": "not calculated"}, "+2": {"r²SCAN at the core": "3 P at 2.19–2.27 Å, 1.0 μB, but not stable while the clean core is neutral, so the core itself may hold these carriers", "r²SCAN in the perfect crystal": "not calculated"}, "+1": {"r²SCAN at the core": "3 P at 2.19–2.26 Å, 2.0 μB, but not stable while the clean core is neutral, so the core itself may hold these carriers", "r²SCAN in the perfect crystal": "leaves holes in a band"}, "0": {"r²SCAN at the core": "3 P at 2.19–2.26 Å, 1.0 μB", "r²SCAN in the perfect crystal": "4 P at 2.29–2.30 Å, 3.0 μB", "binding_eV": {"r²SCAN": 1.03, "HSE06": 1.37}}, "−1": {"r²SCAN at the core": "4 P at 2.27–2.30 Å, 2.0 μB, and metastable, as freeing carriers to a band gains 0.28 eV", "r²SCAN in the perfect crystal": "4 P at 2.32 Å, 2.0 μB"}, "−2": {"r²SCAN at the core": "not calculated", "r²SCAN in the perfect crystal": "4 P at 2.26–2.29 Å, 1.0 μB, and metastable, as freeing carriers to a band gains 0.19 eV"}}, "charge_levels": {"about": "Transitions between the charges that count, in eV above the perfect crystal's valence edge, so with no shallow, hydrogen-like ones. HSE06 has only the charges that r²SCAN makes stable in or near its gap, at the core or in the crystal. The core's are given only within the window in which the clean core stays neutral, as judged by the clean array's bands and by opening a bond to trap two carriers.", "r²SCAN": {"crystal's_gap": 1.03, "in_the_perfect_crystal": {"0/−1": 0.4}, "window": [0.56, 1.01], "at_the_core": "none found", "binding_eV_with_the_Fermi_level_at_the_window's_ends": [0.9, 0.42]}, "HSE06": {"crystal's_gap": 1.36, "in_the_perfect_crystal": {"0/−1": 0.23}, "window": [0.83, 1.33], "at_the_core": "none found", "binding_eV_with_the_Fermi_level_at_the_window's_ends": [0.8, 0.27]}}, "by_place": {"about": "r²SCAN's binding at each unlike place that it relaxed, with the charge 0 there and in the perfect crystal. It leaves out 1 where the defect didn't hold that charge or the other dislocation changed, which may be lower.", "columns": ["x from the core's middle (Å)", "y", "the clean site's volume (% over the crystal's)", "nearest atoms", "binding (eV)"], "rows": [[0.1, 0.7, 4.2, "3 P at 2.19–2.26 Å, with 1 μB, for 3 in the crystal", 1.03], [0.1, 0.7, 5.0, "3 P at 2.19–2.27 Å, with 1 μB, for 3 in the crystal", 1.02], [3.4, 0.7, 0.4, "4 P at 2.29–2.35 Å, with 1 μB, for 3 in the crystal", 0.46], [-1.2, 4.1, -4.1, "4 P at 2.28–2.29 Å", 0.42]]}, "structures_in_r²SCAN": {"about": "Of the main states. Atoms are given in Å from the guest, with z along the line, and at the core y normal to {111}. The crystal's nearest neighbours are 2.56 Å apart. A Löwdin charge depends on its basis, and suits only a comparison of the two places.", "clean_core": {"period_ang": 8.35, "in_8.35_ang_of_line": {"rings_of_3_4_5_or_7_atoms": {"5": 3}, "atoms_without_their_four_usual_neighbours": {"In bonded to 1 In and 3 P": 2}}, "shortest_and_longest_bonds_ang": {"In–P": [2.51, 2.65], "In–In": [2.8, 2.8]}, "least_and_greatest_bond_angle_deg": [89, 128]}, "at_the_core": {"ang_from_the_core's_middle": 0.7, "side": "the extra half-plane's (compressed)", "clean_site's_Voronoi_volume_percent_over_the_crystal's": 4.2, "clean_site's_neighbours": {"In": 1, "P": 3}, "electron's_potential_energy_at_the_clean_site_over_the_far_atoms'_eV": 0.58, "nearest_atoms": "3 P at 2.19–2.26 Å", "ang_off_its_site": 0.28, "host_atoms_that_moved_over_0.3_bonds": 0, "Lowdin_charge_e": 0.65, "moment_added_to_the_cell_muB": 1.0, "guest's_Hirshfeld_moment_muB": 0.75, "atoms": ["Ni 0.00 0.00 0.00", "P 2.00 -0.87 -0.22", "P 0.01 2.22 0.40", "P -1.92 -0.84 0.86", "In 0.13 0.07 -2.82", "In -3.36 -0.14 -1.14", "In 3.18 -0.10 2.03", "In -1.17 3.37 -1.52", "In 1.86 -3.45 -0.45", "P -2.14 -0.99 -3.23", "In 2.32 3.25 0.24", "In -1.84 -3.39 1.19", "In 3.54 -0.18 -2.14", "In -1.14 3.22 2.46", "P 0.03 2.50 -3.60", "In -3.37 -0.13 2.82", "P -0.57 -4.32 -0.83", "P -3.53 2.41 -1.40"]}, "in_the_perfect_crystal": {"nearest_atoms": "4 P at 2.32 Å", "ang_off_its_site": 0.1, "host_atoms_that_moved_over_0.3_bonds": 0, "Lowdin_charge_e": 0.86, "moment_added_to_the_cell_muB": 2.0, "guest's_Hirshfeld_moment_muB": 1.29, "charge_correction_eV": 0.05, "atoms": ["Ni 0.00 0.00 0.00", "P 1.09 -0.78 1.89", "P -0.07 2.31 -0.12", "P 1.00 -0.71 -1.97", "P -2.20 -0.71 -0.12", "In 3.51 0.00 2.01", "In -1.21 3.35 1.92", "In 2.27 3.35 -0.08", "In -0.01 0.00 4.05", "In 1.16 -3.32 2.02", "In -3.57 0.01 1.92", "In 3.45 0.01 -2.13", "In 1.13 -3.27 -2.12", "In -2.41 -3.27 -0.08", "In -3.60 0.02 -2.12", "In -1.22 3.38 -2.13", "In -0.03 0.02 -4.18"]}}, "run_times": ["r²SCAN relaxation of the host alone in the dipole's cell, with a search for lower electronic states, in our DFT code (576 atoms): 53 s on one H100.", "a search of a defect's sites and shapes, with the learned potential PET-OMat, 2 runs (576 atoms): 121 to 269 s each on 16 vCPUs (AMD EPYC).", "r²SCAN relaxation of the defect in the dipole's cell, with a search for lower electronic states, in our DFT code, 19 runs (576 atoms): 111 to 253 s each on one H100.", "relaxations with a learned potential, and not DFT, 9 runs (576 atoms): 3 to 9 s each on one shared H100.", "r²SCAN relaxation of the host after the guest has left, in the dipole's cell, with a search for lower electronic states, in our DFT code, 2 runs (576 atoms): 72 to 94 s each on one H100.", "HSE06 single point of the defect in the dipole's cell, with a search for lower electronic states, in our DFT code, 5 runs (576 atoms): 333 to 577 s each on one H100.", "HSE06 single point of the host alone in the dipole's cell, with a search for lower electronic states, in our DFT code (576 atoms): 116 s on one H100.", "r²SCAN relaxation of carriers that the clean core traps, in the dipole's cell, with a search for lower electronic states, in our DFT code, 2 runs (576 atoms): 49 to 128 s each on one H200.", "HSE06 single point of carriers that the clean core traps, in the dipole's cell, with a search for lower electronic states, in our DFT code (576 atoms): 108 s on one H200.", "dielectric-dependent r²SCAN hybrid single point of the defect in the dipole's cell, with a search for lower electronic states, in our DFT code (576 atoms): 356 s on one H100.", "dielectric-dependent r²SCAN hybrid single point of the host alone in the dipole's cell, with a search for lower electronic states, in our DFT code (576 atoms): 146 s on one H200.", "r²SCAN relaxation of the host alone in the perfect supercell, with a search for lower electronic states, in our DFT code (576 atoms): 46 s on one H100.", "r²SCAN relaxation of the defect in the perfect supercell, with a search for lower electronic states, in our DFT code, 4 runs (576 atoms): 111 to 157 s each on one H100.", "HSE06 single point of the defect in the perfect supercell, with a search for lower electronic states, in our DFT code, 3 runs (576 atoms): 194 to 561 s each on one H100.", "HSE06 single point of the host alone in the perfect supercell, with a search for lower electronic states, in our DFT code (576 atoms): 111 s on one H200.", "dielectric-dependent r²SCAN hybrid single point of the defect in the perfect supercell, with a search for lower electronic states, in our DFT code (576 atoms): 367 s on one H100.", "dielectric-dependent r²SCAN hybrid single point of the host alone in the perfect supercell, with a search for lower electronic states, in our DFT code (576 atoms): 148 s on one H200."]}